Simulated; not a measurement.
{"formula": "Y2MoO3(SeO3)3", "space_group": "P-1", "property": "point defect", "of": {"defect": "Mg on Y's site", "site": ["Y", "2i", 0.2676, 0.3608, 0.4909]}, "method": {"name": "HSE06 supercell at one k-point, with the atoms held where r²SCAN left them after a search in PBEsol, and corrected for its size", "program": "VASP 6.6.1, with our DFT code for the band gap and the permittivities, and pydefect 0.10.1 for the correction", "known_error": "Only two deep acceptors' levels were checked, which were 0.06 and 0.13 eV deeper than measured; it binds localised holes less deeply than our study in r²SCAN, by up to 2 eV in the widest gaps."}, "notes": ["Only the nearest neighbours are listed, so longer bonds may be left out.", "In such a compound of Mo, HSE06's gap may be too wide as well as too narrow, and the levels' depths err with it.", "The remaining notes are on the crystal's structure and ground state.", "In a wide-gap oxide of Ti, V, Nb, Ta, Mo or W, the gap in r²SCAN is typically 0 to 15% below the measured edge of absorption, by our tests."], "caution": "Some of these results are doubtful; see the notes after them.", "structure": {"cell": {"a": 6.513, "b": 7.086, "c": 10.783, "alpha": 84.84, "beta": 73.19, "gamma": 86.46}, "sites": [["Y", "2i", 0.2027, 0.1825, 0.1686], ["Y", "2i", 0.2676, 0.3608, 0.4909], ["Mo", "2i", 0.2782, 0.1077, 0.7946], ["Se", "2i", 0.2026, 0.6604, 0.2167], ["Se", "2i", 0.2123, 0.8599, 0.5064], ["Se", "2i", 0.3424, 0.6368, 0.8578], ["O", "2i", 0.0402, 0.1916, 0.393], ["O", "2i", 0.0593, 0.8723, 0.1959], ["O", "2i", 0.0816, 0.6001, 0.3816], ["O", "2i", 0.1, 0.4996, 0.149], ["O", "2i", 0.1775, 0.8287, 0.8208], ["O", "2i", 0.2133, 0.1665, 0.9549], ["O", "2i", 0.2817, 0.0381, 0.5831], ["O", "2i", 0.3062, 0.3255, 0.7011], ["O", "2i", 0.3585, 0.662, 0.5403], ["O", "2i", 0.4269, 0.3453, 0.2706], ["O", "2i", 0.4499, 0.7282, 0.9617], ["O", "2i", 0.4533, 0.9752, 0.2323]], "relaxed_in": "r²SCAN", "starting_structure": "a measured one from the Crystallography Open Database"}, "values": {"host_band_gap_eV": 4.18, "stable_charges": null, "transition_levels": [{"charges": "+2/-1", "above_valence_band_eV": null, "below_conduction_band_eV": null}]}, "ground_state": {"method": "r²SCAN", "program": "our DFT code", "energy_above_hull_meV_per_atom": 0, "magnetic_order": "none"}, "notes_on_the_results": {"notes": ["Charges from +3 to −1 were calculated, in a supercell of 108 atoms whose images lie 9.9 Å apart. There, at one mean-value k-point, away from Γ, VASP relaxed 20 defect structures with PBEsol, and then, with r²SCAN, the best at each charge that the defect held. A relaxation stops, often at its first step in the second functional, once it is predicted to gain under 4 meV more in the first or 8 meV in the second, and that gain is counted. One that runs out of steps may have up to 50 meV left. The size correction (after Kumagai and Oba) uses a static permittivity of 9.2 to 13.0 by axis. Of two sites it is on the one that is lowest at a charge of −1, by 0.10 eV in PBEsol. Its other charges were started only there, and on another site its levels may differ.", "VASP then ran HSE06 on four of the defect's structures and on the perfect cell, with the atoms held. Those are the states that were stable in r²SCAN or might become so, and the hybrid hasn't tested any other charge. The valence-band top is the perfect cell's highest level, moved by r²SCAN's step from its k-point to the true top, and the gap of 4.2 eV is HSE06's by our DFT code.", "The study in r²SCAN has these doubts. The closed shell at a charge of +1 came out unstable beside a stable open one, from whose structure it wasn't started. So a lower form or spin of it may have been missed, and its energy and levels aren't settled. By this method a hole also traps itself in the perfect crystal, by 0.62 eV, so no more than the rest of its depth binds it to the defect. The hybrid ran only on its structures, so a level beside a charge of +1 isn't settled here either.", "As the Fermi level rises through the gap, the defect's charge seems to go from +2 to −1. (+2/−1) isn't settled, and came out 0.72 eV above the valence-band top and 3.46 eV below the conduction-band bottom. It takes more than one electron at once (negative U), and there the charge +1 lies 0.21 eV higher and 0 lies 0.08 eV higher.", "Counting from the valence-band top, the study from r²SCAN's energies, in the same gap, has (+2/0) unsettled at 0.39 eV; (0/−1) at 1.10 eV. That study's energy at a charge of 0 isn't plain r²SCAN's, whose self-interaction tends to spread a carrier. The trapped hole's energy is taken from its orbital, as calculated in the same structure without that carrier. Not all of that study's levels are settled.", "At a charge of −1, it has 7 O at 2.20 to 2.58 Å, where Y had 8 O at 2.31 to 2.47 Å (of which 1 O is now 2.71 Å away). At a charge of +2, with one unpaired electron and 92% of the atoms' spin on two O, it has 6 O at 2.05 to 2.59 Å, where Y had 8 O at 2.31 to 2.47 Å (of which 2 O are now 2.78 to 3.37 Å away), and lies 0.7 Å off the site, and one O atom has moved 1.4 Å off its site, and two O have formed a bond of 1.33 Å.", "At a charge of +2, HSE06 leaves a force of 1.8 eV/Å, net of any in the perfect cell, on an atom, so that state might gain up to some tenths of an eV by relaxing. With self-interaction taken out, the study in r²SCAN traps a hole 1.10 eV from the valence-band top, at a charge of 0. Methods can differ by half an eV or more on such a carrier, even on one structure."]}, "run_times": {"this_property": ["Our DFT code, r²SCAN single point (36 atoms, 24 k-points): 10 s on 16 vCPUs (AMD EPYC).", "Our DFT code, HSE06 single point with band energies (36 atoms, 12 k-points, bands at 3 k-points): 4.8 min on 16 vCPUs (AMD EPYC).", "Our DFT code, r²SCAN single point with band energies (36 atoms, 48 k-points, bands at 4 k-points): 17 s on 16 vCPUs (AMD EPYC).", "Our DFT code, r²SCAN DFPT Γ-point phonons, permittivity and Born charges with their ground state (36 atoms, 24 k-points, further k-points of its own for the field's response): 2.1 min on 16 vCPUs (AMD EPYC).", "pydefect, finite-size charge corrections, 33 runs: 2 to 6 s each on 4 vCPUs (AMD EPYC), summing to 97 s.", "Its runs, timed or not, include those on the perfect crystal, and the semilocal search for the defect's structures."]}}